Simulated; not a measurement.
{"formula": "Mg5Te4Se", "space_group": "P3m1", "property": "band gap under pressure", "method": {"name": "r²SCAN+rVV10, from cells of slightly less and more volume with the shape and atoms relaxed, at 0 K", "program": "dft", "known_error": "In our tests of r²SCAN on nine mostly stiff crystals without moments, the gap's dE/d ln V was on average 1.0 eV from the measured one and its dE/dP 7 meV per GPa, though a soft crystal's error per GPa can be many times that."}, "notes": ["The slopes leave out spin–orbit coupling, which can change them.", "The remaining notes are on the crystal's structure and ground state.", "The gap in r²SCAN+rVV10 is typically 20 to 30% too narrow, by our tests.", "With spin–orbit coupling a gap in r²SCAN+rVV10 is usually too narrow, so it needn't be nearer the real one than the gap without."], "structure": {"cell": {"a": 4.49, "c": 36.491}, "sites": [["Mg", "1a", 0, 0, 0], ["Mg", "1a", 0, 0, 0.1911], ["Mg", "1a", 0, 0, 0.3821], ["Mg", "1a", 0, 0, 0.5881], ["Mg", "1a", 0, 0, 0.794], ["Mg", "1b", "1/3", "2/3", 0.0878], ["Mg", "1b", "1/3", "2/3", 0.2788], ["Mg", "1b", "1/3", "2/3", 0.4851], ["Mg", "1b", "1/3", "2/3", 0.691], ["Mg", "1b", "1/3", "2/3", 0.897], ["Te", "1a", 0, 0, 0.1145], ["Te", "1a", 0, 0, 0.3056], ["Te", "1a", 0, 0, 0.5115], ["Te", "1a", 0, 0, 0.7175], ["Te", "1a", 0, 0, 0.9234], ["Te", "1b", "1/3", "2/3", 0.4085], ["Te", "1b", "1/3", "2/3", 0.6145], ["Te", "1b", "1/3", "2/3", 0.8205], ["Se", "1b", "1/3", "2/3", 0.0175], ["Se", "1b", "1/3", "2/3", 0.2086]], "relaxed_in": "r²SCAN+rVV10", "starting_structure": "a calculated one from the Alexandria database"}, "values": {"gap_slope_with_pressure_meV_per_GPa": 37.4, "gap_slope_with_log_volume_eV": -1.5, "least_direct_gap_slope_with_log_volume_eV": -1.5, "hydrostatic_bulk_modulus_GPa": 40.1}, "ground_state": {"method": "r²SCAN+rVV10", "program": "dft", "energy_above_hull_meV_per_atom": 19, "band_gap_eV": 2.44, "band_gap_with_spin_orbit_eV": 2.18, "magnetic_order": "none"}, "notes_on_the_results": {"notes": ["With 2% less and more volume (steps of 0.02 in ln V), and the shape and atoms relaxed, the pressure changes by +0.84 and −0.77 GPa, which is a bulk modulus of 40.1 GPa. Each 1% of volume changes a by 0.34% and c by 0.33%.", "The r²SCAN+rVV10 gap changes by +29 meV when squeezed and by −31 meV when stretched, so dE/d ln V is −1.50 eV and dE/dP is 37.4 meV per GPa.", "The gap stays direct, so the least direct gap has nearly the same slope."]}, "run_times": {"this_property": ["r²SCAN+rVV10 relaxation in a fixed cell, 7 runs (20 atoms, 81 k-points): from 23 s (2 steps) to 40 s (4 steps) on 16 vCPUs (AMD EPYC), summing to 3.4 min.", "r²SCAN+rVV10 single point with band energies, 3 runs (20 atoms, 25 k-points, bands at 20 k-points): 12 to 18 s each on 16 vCPUs (AMD EPYC), summing to 45 s.", "Together these used 67 vCPU-minutes."]}}